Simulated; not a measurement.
{"formula": "Y6C2OSe3", "space_group": "C2/m", "property": "band gap", "method": {"name": "HSE06, without phonons or spin–orbit coupling", "program": "dft", "known_error": "In our tests HSE06 closed several narrow gaps, of up to 0.3 eV, and an optical one of 0.75 eV. A zero can also be false where the real crystal has a lower symmetry."}, "notes": ["The calculation keeps the crystal's symmetry, so it could miss a gap that needs orbitals or charges to order, or atoms to pair."], "structure": {"cell": {"a": 16.893, "b": 3.737, "c": 7.792, "beta": 106.75}, "sites": [["Y", "4i", 0.1601, 0, 0.1132], ["Y", "4i", 0.1765, 0, 0.5563], ["Y", "4i", 0.4861, 0, 0.7692], ["C", "4i", 0.3368, 0, 0.6739], ["O", "2a", 0, 0, 0], ["Se", "2c", 0, 0, 0.5], ["Se", "4i", 0.3358, 0, 0.1668]], "relaxed_in": "r²SCAN", "starting_structure": "a calculated one from the Alexandria database"}, "values": {"band_gap_eV": 0.0}, "ground_state": {"method": "r²SCAN", "program": "dft", "energy_above_hull_meV_per_atom": 54, "band_gap_eV": 0.0, "magnetic_order": "none"}, "run_times": {"this_property": ["HSE06 single point with band energies (12 atoms, 80 k-points, bands at 9 k-points): 37 s on 16 vCPUs (AMD EPYC)."]}}